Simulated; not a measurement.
{"property": "how strain changes a hop's barrier", "host": "zinc-blende ZnS", "formula": "ZnS", "defect": "Ga on a site of Zn paired with a vacancy of Zn", "symbol": "Ga_Zn–v_Zn", "method": "Plane-wave PAW DFT, in a supercell of 256 sites with one k-point away from Γ, Gaussian smearing of 0.01 eV and no symmetry, at 0 K and without vibrations, dispersion or spin–orbit coupling. The starts are the lowest form and the highest saddle of the lowest path for long-range travel that a search with elastic bands had found in r²SCAN, without strain and with an older build. That path keeps the vacancy within 5.3 Å of the guest. r²SCAN relaxed the atoms to 0.005 eV/Å without strain, and to 0.01 at each strain of the series. The saddle, to twice those forces, came from a minimum-mode search that tested its curvature and order once but not its ends, and was mostly followed by relaxations across that mode and our own Newton steps along it. HSE06 and PBEsol each moved the atoms again, without strain. Each method has its own lattice and elastic constants, and its cutoff's middle is 450 eV in r²SCAN, 390 eV in HSE06 and 390 eV in PBEsol. Each relaxed cell was searched for lower electronic states. A strained one starts from the unstrained structure and magnetic order, so another form may come lower under strain. Dipoles come from the stress less the perfect supercell's, averaged over the defect's own symmetry. Charged formation energies have Kumagai and Oba's correction, with r²SCAN's static permittivity and its slope in the strain. Their dipoles take the band edge's own slope, in place of the program's estimated offset. A barrier is a plain difference of energies.", "known_error": "This kind missed its check against measurements. The main methods missed five measured migration volumes, all small, by 93% of their mean size on average. Only one was in a host with a gap, germanium, where r²SCAN has the right sign but over twice the size. No saddle's anisotropy was checked. A migration volume can depend on the supercell's size, mostly in oxides and Ge. In r²SCAN a larger supercell changed 13 of 77 migration volumes by over 10% and 0.5 Å³, with a median of 19% among those. Ten of them were among the 32 in oxides, and two among the five in Ge.", "definitions": "Strain and stress are positive in tension. The conventional cell's a lies along x and its b in the plane of x and y, and tensors are listed as xx, yy, zz, yz, xz and xy. The elastic dipole is minus the formation energy's slope in the strain, with the atoms' chemical potentials fixed. The relaxation volume is that energy's slope in the pressure, where 1 Å³ is 6.24 meV/GPa. It's the crystal's change of volume at a fixed number of sites. An atom's listed neighbours are only its nearest, and may leave out bonds that are over about a tenth longer. So these volumes and the series leave out the new site that a vacancy's atom may take elsewhere, which its formation volume and enthalpy would include. A charged defect's values depend on where its electrons go, and have the Fermi level tied to the valence band's top unless they name the conduction band. Where a strain splits either edge, dipoles and slopes take its mean. The barrier is the saddle's energy over the lowest form's, which needn't lie beside it, and leaves out the defect's formation. The migration dipole is the saddle's less the mean over the lowest form's orientations, and a positive migration volume means that pressure raises the barrier. Under biaxial strain the crystal is a film on the named plane with a free face, and under uniaxial stress a bar along the named direction with free sides, both by linear elasticity. Slopes are for the printed orientation under each equivalent plane or direction. The series takes at each sign the one that lowers the energy most, as if the defect could turn, and does so for the form and the saddle separately, so it gives the easiest copy of this hop, which needn't be enough for long-range travel. The barrier's slopes hold only while a strain splits the lowest form's orientations by less than kT.", "notes": ["This charge needn't be the stable one at a given Fermi level."], "host_crystal": {"space_group": "F-43m", "a_b_c_Å": {"r²SCAN": [5.39, 5.39, 5.39], "HSE06": [5.425, 5.425, 5.425], "PBEsol": [5.357, 5.357, 5.357]}, "volume_per_atom_Å3": {"r²SCAN": 19.58, "HSE06": 19.96, "PBEsol": 19.21}, "bulk_modulus_GPa": {"r²SCAN": 79, "HSE06": 75, "PBEsol": 79}, "elastic_constants_in_r²SCAN_GPa": {"C11": 107, "C12": 64, "C44": 50}, "band_gap_eV": {"r²SCAN": 2.71, "HSE06": 3.28, "PBEsol": 2.09}, "gap_under_pressure_meV_per_GPa": {"r²SCAN": 58.5, "HSE06": 63.2, "PBEsol": 54.6}}, "lowest_form": {"charge": -1, "net_spin_μB": 0, "structure_in_r²SCAN": {"point_group_within_0.04_Å": "m", "in_words": "One Ga has 4 S at 2.23 to 2.33 Å, and lies on a site of Zn, which in the perfect crystal has 4 neighbours at a mean 2.33 Å. A site of Zn, which in the perfect crystal has 4 neighbours at a mean 2.33 Å, is empty, with 4 S at 2.24 to 2.29 Å from its middle.", "nearest_atoms_Å": ["Ga 1.33 -1.33 -0.03", "S 0.01 -0.01 -1.26", "S -2.62 2.62 -1.27", "S -2.63 0.04 1.31", "S -0.04 2.63 1.31", "S 0.04 -2.68 1.35", "S 2.68 -0.04 1.35", "S 2.71 -2.71 -1.30"]}, "Bader_charges_and_volumes_in_r²SCAN": "Ga +1.33 e and 12.6 Å³; the perfect host's S -0.97 e and 26.1 Å³; the perfect host's Zn +0.97 e and 13.1 Å³", "elastic_dipole_eV": {"r²SCAN": [-4.0, -4.0, -4.4, 0.0, 0.0, -0.2], "HSE06": [-3.5, -3.5, -3.9, 0.0, 0.0, -0.3], "PBEsol": [-4.9, -4.9, -5.2, 0.0, 0.0, -0.2]}, "relaxation_volume_Å3": {"r²SCAN": -8.4, "HSE06": -7.7, "PBEsol": -10.1}, "relaxation_volume_with_the_Fermi_level_at_the_conduction_band_Å3": {"r²SCAN": -17.8, "HSE06": -17.8, "PBEsol": -18.9}}, "saddle": {"charge": -1, "net_spin_μB": 0, "structure_in_r²SCAN": {"point_group_within_0.04_Å": "mm2", "in_words": "One Ga lies between the sites, with 1 S at 2.19 Å and 4 S at 2.58 Å. A site of Zn, which in the perfect crystal has 4 neighbours at a mean 2.33 Å, is empty, with 3 S at 2.22 to 2.24 Å and 1 S at 2.48 Å from its middle. A second has the same distances.", "nearest_atoms_Å": ["Ga 0.00 0.00 0.40", "S 0.00 0.00 -1.79", "S 2.62 -2.62 -1.50", "S -2.62 2.62 -1.50", "S -0.04 -2.47 1.15", "S 2.47 0.04 1.15", "S -2.47 -0.04 1.15", "S 0.04 2.47 1.15"]}, "Bader_charges_and_volumes_in_r²SCAN": "Ga +1.35 e and 12.4 Å³", "elastic_dipole_eV": {"r²SCAN": [-8.6, -8.6, -1.7, 0.0, 0.0, 1.3], "HSE06": [-8.5, -8.5, -1.5, 0.0, 0.0, 1.2], "PBEsol": [-8.9, -8.9, -2.5, 0.0, 0.0, 1.5]}, "relaxation_volume_Å3": {"r²SCAN": -12.9, "HSE06": -13.2, "PBEsol": -13.8}, "relaxation_volume_with_the_Fermi_level_at_the_conduction_band_Å3": {"r²SCAN": -22.3, "HSE06": -23.3, "PBEsol": -22.5}}, "hop": {"largest_moves_between_its_ends": "Ga by (-2.6, 2.6, 0.0) Å", "barrier_eV": {"r²SCAN": 1.62, "HSE06": 1.68, "PBEsol": 1.48}, "migration_dipole_eV": {"r²SCAN": [-4.5, -4.5, 2.4, 0.0, 0.0, 1.3], "HSE06": [-4.9, -4.9, 2.1, 0.0, 0.0, 1.2], "PBEsol": [-4.0, -4.0, 2.5, 0.0, 0.0, 1.5]}, "migration_volume_Å3": {"r²SCAN": -4.5, "HSE06": -5.5, "PBEsol": -3.7}, "slopes_of_the_barrier": {"meV_per_%_of_biaxial_strain": {"(0 0 1)": {"r²SCAN": 118, "HSE06": 124, "PBEsol": 110}, "(0 1 0), (1 0 0)": {"r²SCAN": -33, "HSE06": -30, "PBEsol": -33}}, "meV_per_%_of_strain_under_uniaxial_stress": {"[1 1 0]": {"r²SCAN": 48, "HSE06": 51, "PBEsol": 41}, "[1 -1 0]": {"r²SCAN": 74, "HSE06": 74, "PBEsol": 71}, "[1 0 -1], [0 1 1], [0 1 -1], [1 0 1]": {"r²SCAN": -17, "HSE06": -15, "PBEsol": -17}}}, "classical_rates_with_an_assumed_prefactor_of_1e13_per_s": {"at_400_°C": {"log10_of_hops_per_s": {"r²SCAN": 0.9, "HSE06": 0.4, "PBEsol": 2.0}, "factor_at_1_GPa_of_pressure": {"r²SCAN": 1.6, "HSE06": 1.8, "PBEsol": 1.5}, "range_of_the_methods_in_decades": 1.5}}}, "agreement_of_the_methods": "Each of the defect's volumes and slopes has 3 methods. Of the 10 that aren't close to zero, they agree on every sign, and their range is a median 11% of the largest size. With r²SCAN in a supercell of 512 sites with its own shape and k-point, the migration volume is -4.6 Å³ against -4.5, which differs by 1% of the host's volume per atom. Its dipole's components change by up to 0.1 eV and its principal values by 0.1, of at most 5.8. The barrier there is 1.61 eV against 1.62, a change of 0.4%.", "series_in_r²SCAN": {"hydrostatic_pressure": {"volume_change_%": [-1.5, 0.0, 1.5], "pressure_GPa": [1.22, 0.0, -1.14], "lowest_form": {"mean_distance_from_Ga_to_its_4_nearest_S_Å": [2.292, 2.3, 2.308], "mean_distance_from_an_empty_site_of_Zn_to_its_neighbours_Å": [2.213, 2.251, 2.29]}, "saddle": {"mean_distance_from_Ga_to_its_1_nearest_S_Å": [2.182, 2.188, 2.194], "mean_distance_from_an_empty_site_of_Zn_to_its_neighbours_Å": [2.272, 2.296, 2.32]}, "barrier_eV": [1.586, 1.619, 1.651]}, "biaxial_strain_on_(0 0 1)_unless_another_is_named": {"strain_%": [-2.0, -1.0, 0.0, 1.0, 2.0], "stress_GPa": [-2.03, -0.98, 0.0, 0.92, 1.78], "volume_change_per_unit_strain": 0.8, "lowest_form": {"plane": ["(0 1 0)", "(0 1 0)", null, "(0 0 1)", "(0 0 1)"], "mean_distance_from_Ga_to_its_4_nearest_S_Å": [2.29, 2.295, 2.3, 2.304, 2.307], "mean_distance_from_an_empty_site_of_Zn_to_its_neighbours_Å": [2.213, 2.232, 2.251, 2.274, 2.297]}, "saddle": {"plane": ["(0 0 1)", "(0 0 1)", null, "(0 1 0)", "(0 1 0)"], "mean_distance_from_Ga_to_its_1_nearest_S_Å": [2.193, 2.191, 2.188, 2.194, 2.198], "mean_distance_from_an_empty_site_of_Zn_to_its_neighbours_Å": [2.271, 2.283, 2.296, 2.31, 2.325]}, "barrier_eV": [1.389, 1.503, 1.619, 1.584, 1.533]}, "uniaxial_stress_along_[1 1 0]_unless_another_is_named": {"strain_%": [-1.0, 0.0, 1.0], "stress_GPa": [-0.99, 0.0, 0.96], "volume_change_per_unit_strain": 0.41, "lowest_form": {"direction": ["[1 0 -1]", null, "[1 -1 0]"], "mean_distance_from_Ga_to_its_4_nearest_S_Å": [2.297, 2.3, 2.301], "mean_distance_from_an_empty_site_of_Zn_to_its_neighbours_Å": [2.241, 2.251, 2.264]}, "saddle": {"direction": ["[1 -1 0]", null, "[1 0 -1]"], "mean_distance_from_Ga_to_its_1_nearest_S_Å": [2.19, 2.188, 2.191], "mean_distance_from_an_empty_site_of_Zn_to_its_neighbours_Å": [2.287, 2.296, 2.303]}, "barrier_eV": [1.545, 1.619, 1.605]}}, "run_times": ["r²SCAN relaxation and search for lower states of the perfect supercell, in the DFT code, 2 runs (256 to 512 atoms): 191 to 1,573 s each on 32 vCPUs (AMD EPYC, AMD EPYC 9755).", "r²SCAN relaxation and search for lower states, in the DFT code, 2 runs (255 to 511 atoms): 247 to 1,606 s each on 32 vCPUs (AMD EPYC 9755).", "r²SCAN relaxations and searches for lower states under strain of the perfect supercell, in the DFT code, 5 runs (256 atoms): 303 to 923 s each on 32 vCPUs (AMD EPYC, Intel Xeon).", "r²SCAN relaxations and searches for lower states under strain, in the DFT code (255 atoms): 1,960 s on 32 vCPUs (AMD EPYC 9755).", "r²SCAN saddle search and search for lower states, in the DFT code, 2 runs (255 to 511 atoms): 1,021 to 1,687 s each on 32 vCPUs (AMD EPYC 9755).", "r²SCAN saddle searches and searches for lower states under strain, in the DFT code (255 atoms): 1,807 s on 32 vCPUs (Intel Xeon 6975P-C).", "HSE06 relaxation and search for lower states of the perfect supercell, in the DFT code (256 atoms): 50 s on one H200.", "HSE06 relaxation and search for lower states, in the DFT code (255 atoms): 58 s on one H100.", "HSE06 saddle search and search for lower states, in the DFT code (255 atoms): 61 s on one H100.", "PBEsol relaxation and search for lower states of the perfect supercell, in the DFT code (256 atoms): 278 s on 16 vCPUs (Intel Xeon).", "PBEsol relaxation and search for lower states, in the DFT code (255 atoms): 354 s on 16 vCPUs (Intel Xeon 6975P-C).", "PBEsol saddle search and search for lower states, in the DFT code (255 atoms): 312 s on 16 vCPUs (AMD EPYC 9755)."]}